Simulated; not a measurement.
{"formula": "NdPt2B", "space_group": "P6_222", "property": "orbital make-up of the electronic states", "method": {"name": "r²SCAN, with Löwdin's projections of the states", "program": "our DFT code", "known_error": "In our tests on 61 crystals, our DFT code and VASP agreed within 0.05 eV on a centre and 1 point on a share nine times in ten, but another choice of orbitals often changes a share by 10 to 60% of itself, and typically moves a centre by 0.1 eV, or by 0.3 for an early metal's d and 0.7 for a metal's p."}, "notes": ["Our DFT code projects the states on free atoms' orbitals, made orthogonal by Löwdin's method, and our own script averages over energy, so counts and shares are approximate.", "A shell's centre is the mean energy of the middle 80% of its filled states, over all its element's atoms, and its marks are the means around their 10% and 90% points. Its count includes its share of the bonds, so a formally empty shell has one too.", "Energies are from the Fermi level, and states are counted down to −12 eV, or −17 for Nd 5d and B 2p. A shell may have gaps between its marks, so its centre is a mean and needn't be a level. Weight in a distant band can pull a mark far out, and the centre too.", "Densities of states are of both spins, and are converged to about 5%, except beside narrow peaks and in dips. Those at the Fermi level are averaged over about 0.1 eV, so beside a steep edge they take in its tail.", "The rest of the states lies in shells that aren't named, such as most elements' outer s, or in no orbital, as between the atoms. Most metals' empty p shells aren't projected on, so their neighbours' counts and shares take in part of that weight.", "The d shell of Nd is wide enough to take in part of the neighbours' states, so its weight in the filled states and at the Fermi level can be too high.", "These states are calculated without spin–orbit coupling, which would split Pt 5d.", "The remaining notes are on the crystal's structure and ground state.", "Nd is calculated as trivalent, with its 4f electrons held in the core, so their moment and levels are left out. Its PAW file is pslibrary's, regenerated with an added f projector that was set by agreement with VASP.", "The ground state's values with spin–orbit coupling are our DFT code's without it, plus the changes that VASP finds in r²SCAN, since our DFT code can't add it with our PAW files that hold 4f electrons in the core."], "structure": {"cell": {"a": 5.448, "c": 8.009}, "sites": [["Nd", "3c", 0.5, 0, 0], ["Pt", "6i", 0.154, 0.308, 0], ["B", "3d", 0.5, 0, 0.5]], "relaxed_in": "r²SCAN", "starting_structure": "a measured one from the Crystallography Open Database"}, "values": {"filled_shells": {"Nd 5d": {"electrons_per_atom": 2.1, "centre_eV": -3.28, "lower_mark_eV": -6.9, "upper_mark_eV": -0.6}, "Pt 5d": {"electrons_per_atom": 8.9, "centre_eV": -3.86, "lower_mark_eV": -6.0, "upper_mark_eV": -2.2}, "B 2p": {"electrons_per_atom": 2.5, "centre_eV": -4.45, "lower_mark_eV": -6.7, "upper_mark_eV": -0.9}}, "states_at_the_fermi_level_per_eV_per_atom": 0.25, "mean_states_per_eV_per_atom_in_ranges_from_the_fermi_level": {"−1.5 to 0 eV": 0.32, "−0.3 to 0 eV": 0.25, "0 to 0.3 eV": 0.18, "0 to 1.5 eV": 0.39}, "shares_at_the_fermi_level_percent": {"Nd 5d": 45, "Pt 5d": 21, "B 2p": 17, "the rest": 17}, "states_at_the_fermi_level_per_eV_per_atom_of_its_element": {"Nd 5d": 0.45, "Pt 5d": 0.11, "B 2p": 0.17}}, "ground_state": {"method": "r²SCAN", "program": "our DFT code", "energy_above_hull_meV_per_atom": 0, "magnetic_order_without_4f_moments": "none"}, "notes_on_the_results": {"notes": ["Within 1.5 eV of the Fermi level the density of states, per eV and atom and averaged over about 0.1 eV, is highest (0.61) at +0.70 eV. Within 1.5 eV of the Fermi level it is lowest (0.16) at +0.20 eV."]}, "run_times": {"this_property": ["Our DFT code, r²SCAN single point with density of states (12 atoms, 320 k-points, 1,568-point k-mesh for the density of states): 31 s on 16 vCPUs (AMD EPYC)."]}}